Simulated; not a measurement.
{"kind": "the pinning of a ferroelectric domain wall by a point defect", "material": "HfO₂", "phase": "the polar orthorhombic phase (Pca2₁), with its long axis a, its polar and spacer layers of oxygen stacked along b, and its polar axis c. Its non-polar parent is taken as the cubic fluorite", "condition": "on its own relaxed lattice", "wall": "180° wall on (010), with the tetragonal pattern reversed and the polar layers in register, which is locally Pbca", "domains": "B is A under the operation (a,b,−c) about a cation's site of the cubic fluorite. The tetragonal pattern is the oxygen columns' alternating shift along a.", "route": "As the wall moves, the threefold oxygens pass through the cations' plane, into the next tetrahedron along c. A layer that is half switched shears towards the monoclinic phase, and isn't counted as a form of this wall.", "defect": "Ta in place of Hf, with a charge of +1", "site": "at (0, 0, 0) of the non-polar parent's cell", "method": "Plane-wave PAW DFT at 0 K, with no applied field and no zero-point energy, in our DFT code, whose builds are named with the runs below. The main method is r²SCAN+rVV10, on whose forces the structures were relaxed. The periodic cell has 168 sites and two walls, and is 35 Å long. Its vectors are held at the clean cell's, midway through a step. The defect repeats every 7.3 Å along the wall, one to 53 Å², and every energy is for that area. A uniform background balances its charge, with no correction. Its images make a charged sheet, whose field can attract a wall that is more polarisable than a domain. One wall was put at 4 places, 5.0 Å apart. At each, the defect began on its own site, wherever the switching had carried that, and its diffusion wasn't searched. Deep in a domain the defect lies 11.3 Å or more from either wall. Each time DFT relaxed it, the learned potential PET-MAD then relaxed 11 shaken copies, and DFT tried the lowest other forms that it found, and those from the wall's other places, if any. PET-MAD also relaxed up to 10 starts each time with one nearby oxygen moved by about 1 Å. DFT tried up to three low forms from those, and any like forms from the other places, short of a hop, which lowered none of the structures. A wall's stated distance leaves out any slide or lean of under a fifth of a step. At its lowest place, the host's moves and any empty site count from a clean cell whose wall lies only about there, which can shift them by 0.1 Å or more. A climbing elastic band joins each place to the next. It began on the clean wall's path, and on another too where PET-MAD found a lower one from other orders of the moving rows. The values in r²SCAN, PBEsol, LDA and HSE06 are single points on the main method's structures, stretched to each one's own lattice, which tend to agree better than separate relaxations would. Our DFT code's energies are on a shifted 2×2×1 k-mesh, at a cutoff of 540 eV (510 in HSE06). Its search for lower electronic states was on for each of those points, which were closed shells, without spin.", "numerical_checks": "For 55 cases in AlN, GaN and ZnO, a cell of 1.5 or 2 times the area, with longer columns, changed 54 bindings by 0.012 eV on average (7% of their mean size, and 0.15 eV at most, though some under 0.04 eV rose by half or more), and one by 0.22 eV, or 46% (GaN's N vacancy with a charge of +3, which took another form in the wider cell). But the barrier through the defect, less the clean wall's, fell in 46 of the 47 that have one, on average by about 100% of its mean size, and in nine enough to change its sign. For three defects in PbTiO₃, at 2.25 times the area, those two changes were 27% and 87%. For six at HfO₂'s Pbca wall, at twice the area, they were 7% and 104%, and for a charged vacancy the second changed sign. At another of HfO₂'s (010) walls three bindings fell by 8 to 38%, most for a charged vacancy that had held the wall partway through a step. So barriers, and such bindings, hold only for the cell that is named. Other walls of fluorites, and the niobates, hadn't been compared so. In 16 cases VASP's bindings on the same structures differed by 4% on average. Three times as many shaken copies changed none of 15 defects in AlN, HfO₂ and PbTiO₃ by over 1 meV, but shakes can miss a lower form altogether. Only fluorites can have had such starts, and the method says if they did. ", "series": ["The 180° wall on (010), with the tetragonal pattern reversed and the polar layers in register, which is locally Pbca, moving so that the threefold oxygens pass through the cations' plane, into the next tetrahedron along c, in HfO₂, on its own relaxed lattice, with a defect at (0, 0, 0) of the non-polar parent's cell, in a supercell of 168 sites, changing the defect", "The 180° wall on (010), with the tetragonal pattern reversed and the polar layers in register, which is locally Pbca, moving so that the threefold oxygens pass through the cations' plane, into the next tetrahedron along c, in HfO₂, with Ta in place of Hf, with a charge of +1, at (0, 0, 0) of the non-polar parent's cell, changing the cell's width", "The 180° wall on (010), with the tetragonal pattern reversed and the polar layers in register, which is locally Pbca, moving so that the threefold oxygens pass through the cations' plane, into the next tetrahedron along c, with Ta in place of a cation, with a charge of +1, at (0, 0, 0) of the non-polar parent's cell, in a supercell of 168 sites, changing the crystal"], "lab_check": "No measured wall energy, barrier or binding energy was found for HfO₂ or ZrO₂, so these values are unchecked. Of the first twelve 180° walls calculated in Hf₀.₅Zr₀.₅O₂, the main method's lowest is the one that is locally Pbca, which is the one that has been imaged (PMC8814215). That is a weak test, since earlier calculations agree. A preprint's line scans find more La at two of HfO₂'s walls than in the domains (arXiv:2603.15041), and our mark, set beforehand, was that La paired with a vacancy binds by over 0.05 eV at more than half of the walls. It does so at four of the six that were calculated, one of them by only 0.07 eV, and the other two give no binding, since the vacancy hops. That too is weak, as it tests only a sign, and our rule for telling a hop was settled after those runs.", "frame": "The wall lies in the xy plane, with the domain A above it and B below, and a step moves it upwards, so that B grows. From the non-polar parent, A's cations are shifted against its anions towards +x, and B's towards −x, and at a 90° wall both towards +z as well. A row is a line of atoms along x.", "meanings": "The binding energy is how far the lowest of the wall's places lies below the defect deep in the domain that it prefers. It's about zero or negative for a defect that repels the wall. The highest climb is the largest rise from any place to a later one as the wall passes, where steps beyond those calculated are taken to have the clean barrier.", "binding_energy_eV": {"r²SCAN+rVV10": -0.004, "r²SCAN": -0.006, "PBEsol": -0.005, "LDA": -0.003, "HSE06": -0.007}, "energy_deep_in_B_less_that_deep_in_A_eV": {"r²SCAN+rVV10": 0.0, "r²SCAN": 0.0, "PBEsol": 0.0, "LDA": 0.0, "HSE06": 0.0}, "clean_wall's_barrier_eV": {"r²SCAN+rVV10": 0.826, "r²SCAN": 0.856, "PBEsol": 0.806, "LDA": 0.84, "HSE06": 0.93}, "barrier_of_the_step_through_the_defect_upwards_and_downwards_eV": {"r²SCAN+rVV10": [0.917, 0.925], "r²SCAN": [0.94, 0.939], "PBEsol": [0.9, 0.908], "LDA": [0.946, 0.963], "HSE06": [1.024, 1.016]}, "highest_climb_to_pass_the_defect_upwards_and_downwards_eV": {"r²SCAN+rVV10": [0.953, 0.953], "r²SCAN": [0.995, 0.995], "PBEsol": [0.934, 0.934], "LDA": [0.977, 0.977], "HSE06": [1.075, 1.075]}, "agreement": "Every method puts the defect's binding energy to the wall within 0.02 of zero. The methods agree on the sign of the barrier of the step through the defect, as the mean of its two directions, less the clean wall's, and span 28% of the largest value. The methods agree on the sign of the highest climb to pass the defect, in the harder direction, less the clean wall's barrier, and span 13% of the largest value.", "as_the_wall_passes": {"states": ["defect deep in A", "wall 8.8 Å below the defect", "top of band 1", "wall 3.8 Å below the defect", "top of band 2", "wall 1.2 Å above the defect", "top of band 3", "wall 6.3 Å above the defect", "defect deep in B"], "energies_eV": {"r²SCAN+rVV10": [0.0, 0.004, 0.943, 0.036, 0.953, 0.028, 0.951, 0.008, 0.0], "r²SCAN": [0.0, 0.006, 0.98, 0.039, 0.979, 0.04, 0.995, 0.009, 0.0], "PBEsol": [0.0, 0.005, 0.922, 0.034, 0.934, 0.026, 0.929, 0.007, 0.0], "LDA": [0.0, 0.003, 0.951, 0.031, 0.977, 0.014, 0.952, 0.005, 0.0], "HSE06": [0.0, 0.007, 1.057, 0.04, 1.064, 0.048, 1.075, 0.009, 0.0]}}, "in_r²SCAN+rVV10": {"clean_wall_energy_mJ_per_m2": -39, "single_domain": {"lattice_Å": {"a": 5.231, "b": 5.018, "c": 5.043}, "change_of_polarisation_as_the_wall_passes_by_Berry_phases_µC_per_cm2": 136.1}, "deep_in_A": {"Ta in place of Hf": {"distances_to_the_nearest_counter_ions_Å": [1.92, 2.03, 2.04, 2.06, 2.06, 2.17, 2.18, 3.29], "Bader_charge": 3.05}, "furthest_move_of_a_host_atom": "O, by 0.12 Å"}, "deep_in_B": {"Ta in place of Hf": {"distances_to_the_nearest_counter_ions_Å": [1.92, 2.03, 2.04, 2.06, 2.06, 2.17, 2.18, 3.29], "Bader_charge": 3.05}, "furthest_move_of_a_host_atom": "O, by 0.12 Å"}, "at_the_lowest_of_the_wall's_places": {"Ta in place of Hf": {"distances_to_the_nearest_counter_ions_Å": [1.92, 2.03, 2.04, 2.05, 2.06, 2.17, 2.18, 3.29], "Bader_charge": 3.05}, "furthest_move_of_a_host_atom": "O, by 0.12 Å"}}, "from_the_last_filled_level_to_the_first_empty_one_on_the_k-mesh_deep_in_A_deep_in_B_and_at_the_lowest_place_eV": {"about": "The charged sheet bends the bands across this cell, which can narrow these by 1 eV or more, and in a squat cell its images can widen them. So they're neither the crystal's gap nor a lone defect's level.", "r²SCAN+rVV10": [4.07, 4.07, 4.06], "HSE06": [5.13, 5.13, 5.12], "with_the_walls_and_no_defect": {"r²SCAN+rVV10": 5.1, "HSE06": 6.25}}, "structure_in_r²SCAN+rVV10": {"about": "The atoms within 3.9 Å of the defect at the lowest of the wall's places, in Å from it.", "atoms": ["Ta 0.000 0.000 0.000", "O 0.638 -0.837 -1.607", "O -1.236 -1.331 0.914", "O 1.225 0.982 1.296", "O 0.629 1.710 -0.950", "O -1.755 0.488 -0.966", "O 1.226 -1.538 0.912", "O -1.235 1.214 1.331", "O -1.848 -2.119 -1.710", "Hf 2.508 2.275 -0.022", "Hf -2.519 2.281 -0.005", "O 3.213 0.518 -0.994", "Hf -2.527 -0.330 2.347", "Hf 2.524 -0.338 2.352", "O 0.702 -0.862 3.297", "Hf 0.003 -2.613 2.346", "Hf -0.009 2.626 2.350", "O 0.721 -3.494 -1.004", "Hf -2.523 -0.349 -2.698", "Hf 2.537 -0.336 -2.705", "Hf -0.009 2.612 -2.704", "Hf -0.014 -2.649 -2.696", "Hf 2.524 -2.950 -0.005", "Hf -2.536 -2.957 -0.022"]}, "run_times": ["r²SCAN+rVV10 relaxation of the unit cell in our DFT code, with starts or steps proposed by the learned potential PET-MAD, and its Berry phases (12 atoms): 73 s on 8 vCPUs (AMD EPYC).", "r²SCAN+rVV10 relaxations and elastic bands of a clean wall in our DFT code, with starts or steps proposed by the learned potential PET-MAD (84 atoms): 2,595 s on 8 vCPUs (AMD EPYC).", "r²SCAN+rVV10 single points in our DFT code, with a search for lower electronic states, 2 runs (84 to 168 atoms): 558 to 1,245 s each on 8 vCPUs (AMD EPYC).", "r²SCAN+rVV10 relaxations and elastic bands of the clean wall in the defect's cell, in our DFT code, with starts or steps proposed by the learned potential PET-MAD (168 atoms): 2,444 s on 16 vCPUs (AMD EPYC).", "r²SCAN+rVV10 relaxations of the defect with the wall at one place, in our DFT code, with starts or steps proposed by the learned potential PET-MAD, 6 runs (168 atoms): 273 to 511 s each on 16 vCPUs (AMD EPYC, AMD EPYC 9755, Intel Xeon).", "r²SCAN+rVV10 relaxations in our DFT code, where the defect's forms at the wall's places differed, from each other's: 6 s on 16 vCPUs (AMD EPYC 9755).", "a search by the learned potential PET-MAD for forms of the defect with one anion moved far, and r²SCAN+rVV10 relaxations in our DFT code of any low ones, 6 runs: 77 to 161 s each on 16 vCPUs (AMD EPYC 9755, Intel Xeon).", "r²SCAN+rVV10 elastic bands of one step of the wall, in our DFT code, with starts or steps proposed by the learned potential PET-MAD, 3 runs (168 atoms): 1,542 to 4,138 s each on 16 vCPUs (Intel Xeon, Intel Xeon 6975P-C).", "r²SCAN relaxation of the unit cell in our DFT code, with starts or steps proposed by the learned potential PET-MAD, and its Berry phases (12 atoms): 61 s on 8 vCPUs (AMD EPYC).", "r²SCAN single points in our DFT code, with a search for lower electronic states (168 atoms): 1,211 s on 8 vCPUs (AMD EPYC).", "PBEsol relaxation of the unit cell in our DFT code, with starts or steps proposed by the learned potential PET-MAD, and its Berry phases (12 atoms): 63 s on 8 vCPUs (AMD EPYC).", "PBEsol single points in our DFT code, with a search for lower electronic states (168 atoms): 417 s on 8 vCPUs (AMD EPYC).", "LDA relaxation of the unit cell in our DFT code, with starts or steps proposed by the learned potential PET-MAD, and its Berry phases (12 atoms): 55 s on 8 vCPUs (AMD EPYC).", "LDA single points in our DFT code, with a search for lower electronic states (168 atoms): 275 s on 8 vCPUs (AMD EPYC).", "HSE06 relaxation of the unit cell in our DFT code, with starts or steps proposed by the learned potential PET-MAD (12 atoms): 63 s on 8 vCPUs (AMD EPYC).", "HSE06 single points in our DFT code, with a search for lower electronic states (168 atoms): 107 s on one H200.", "r²SCAN+rVV10 single points in our DFT code, with a search for lower electronic states (168 atoms): 1,679 s on 16 vCPUs (AMD EPYC).", "r²SCAN single points in our DFT code, with a search for lower electronic states (168 atoms): 2,458 s on 16 vCPUs (Intel Xeon).", "PBEsol single points in our DFT code, with a search for lower electronic states (168 atoms): 383 s on 16 vCPUs (Intel Xeon).", "LDA single points in our DFT code, with a search for lower electronic states (168 atoms): 676 s on 16 vCPUs (Intel Xeon).", "HSE06 single points in our DFT code, with a search for lower electronic states (168 atoms): 203 s on one H100."]}